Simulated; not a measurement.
{"formula": "K2LiPuCl6", "space_group": "P2_1/c", "property": "effective masses", "method": {"name": "r²SCAN+rVV10 without spin–orbit coupling or phonons, as the bare bands' conductivity masses, averaged over each edge's carriers at 300 K", "program": "The DFT code and BoltzTraP2 26.3.1"}, "notes": ["A carrier's mass is the harmonic mean over directions.", "The distance to the next band is the least at one k-point, among the states within 0.1 eV of the edge.", "A density-of-states mass is that of one band with both spins which would hold as many carriers.", "The moments are held in their order, which a real crystal may have lost at 300 K. Another order, even of nearly the same energy, can halve or double a heavy mass.", "Values are capped at 50 mₑ. A heavier mass is only rough, and the interpolation's noise can make it far too light.", "In reality an actinide's 5f bands are much changed by spin–orbit coupling and by correlation, which are left out, so the figures for any edge that is made of them are only a rough guide.", "Coordinates of k are in the reciprocal axes of the conventional cell.", "The remaining notes are on the crystal's structure and ground state.", "A partly filled 5f shell has several states in r²SCAN, and a calculation can end in one that is up to 0.1 eV per atom above the lowest, with another gap and another ranking of the magnetic orders.", "r²SCAN puts the filled 5f levels of plutonium too high and the empty ones too low, so the real gap may be much wider than r²SCAN's, as it was by 1.5 to 2 eV in our tests of three dioxides.", "With spin–orbit coupling a gap in r²SCAN+rVV10 is usually too narrow, so it needn't be nearer the real one than the gap without.", "r²SCAN+rVV10 can choose the wrong magnetic order, or give one to a crystal that really has none."], "caution": "Some of these results are doubtful; see the notes after them.", "values": {"electron_mass_mₑ": "over 50", "electron_masses_by_direction_mₑ": {"along b": 36, "at 19° from the normal to the bc plane": 45, "at 19° from c": "over 50"}, "electron_density_of_states_mass_mₑ": 20, "effective_density_of_conduction_states_at_300_K_per_cm3": 2.2e+21, "conduction_bottom_at": "zone-boundary point k = (0.5, 0.5, −0.5)", "distance_to_the_next_conduction_band_of_its_spin_eV": 0.0, "distance_to_the_conduction_bottom_of_the_other_spin_eV": 1.64, "hole_mass_mₑ": "over 50", "hole_masses_by_direction_mₑ": {"at 14° from the normal to the ab plane": "over 50", "along b": "over 50", "at 14° from a": "over 50"}, "hole_density_of_states_mass_mₑ": 27, "effective_density_of_valence_states_at_300_K_per_cm3": 3.5e+21, "valence_top_at": "Γ", "distance_to_the_next_valence_band_of_its_spin_eV": 0.0, "distance_to_the_valence_top_of_the_other_spin_eV": 2.6}, "structure": {"cell": {"a": 7.033, "b": 7.42, "c": 12.304, "beta": 124.24}, "sites": [["K", "4e", 0.2255, 0.0711, 0.7487], ["Li", "2a", 0, 0, 0], ["Pu", "2d", 0.5, 0, 0.5], ["Cl", "4e", 0.1405, 0.2033, 0.4514], ["Cl", "4e", 0.2558, 0.6946, 0.4553], ["Cl", "4e", 0.3302, 0.0208, 0.2398]], "relaxed_in": "r²SCAN+rVV10", "starting_structure": "a calculated one from the Alexandria database"}, "ground_state": {"method": "r²SCAN+rVV10", "program": "dft", "energy_above_hull_meV_per_atom": 42, "magnetic_order": "ferromagnetic", "kind_of_order_is_decided_in_this_method": false}, "notes_on_the_results": {"notes": ["Electrons, whose edge lies at the zone-boundary point k = (0.5, 0.5, −0.5): 36.1 mₑ along b, 45.0 at 19° from the normal to the bc plane and 410 at 19° from c, with a harmonic mean of 57. Their density-of-states mass, that of one band with both spins which would hold as many carriers as all their valleys do, is 19.8 mₑ. Two bands of one spin meet at the edge, to within 5 meV. The other spin's edge lies about 1.64 eV higher.", "The valence band comes within 0.02 eV of its top at the zone-boundary point k = (0.5, 0.5, −0.5) too.", "Holes, whose edge lies at Γ: 9400 mₑ at 14° from the normal to the ab plane, 13000 along b and 15000 at 14° from a, with a harmonic mean of 12000. Their band comes within 0.02 eV of that edge at the zone-boundary point k = (0.5, 0.5, −0.5), where the gap counts as direct. Their density-of-states mass, that of one band with both spins which would hold as many carriers as all their valleys do, is 26.8 mₑ. Two bands of one spin meet at the edge, to within 5 meV. The other spin's edge lies about 2.60 eV lower.", "HSE06 puts the conduction bottom at zone-boundary point k = (0.5, 0, 0), so the electrons' masses may differ from these.", "The gap of these bands, 1.14 eV, is well under HSE06's, 3.66, so their edges may be other states than the real ones, or have other shapes.", "The interpolation failed our checks on a uniform k-mesh of 96 points, so these masses are from one of 294, with any finer points near the band edges.", "A check of the slopes at some points suggests that the interpolation makes the holes about 10% too light.", "The remaining notes are on the crystal's structure and ground state.", "The ground state's moments on plutonium are the spins alone, without the orbital moments that spin–orbit coupling brings. The real moments on plutonium, and their order, may be quite different, or they may vanish.", "The magnetic order is undecided, since the lowest states are too close to rank with confidence."], "on_the_method": {"known_error": "We have no test on magnets or on bands as narrow as its electrons' and holes', whose masses depend strongly on the functional, and whose real carriers often hop as small polarons."}}, "run_times": {"this_property": ["r²SCAN+rVV10 single point with band energies, 9 runs (20 atoms, 96 k-points, spin-polarised): from 10 min (bands at 67 k-points) to 18 min (bands at 271 k-points) on 16 vCPUs (Intel Xeon), summing to 1.9 h.", "BoltzTraP2, band interpolation and Boltzmann transport, 2 runs (20 atoms, 10 bands): 3 s (60 irreducible k-points) and 5 s (319 irreducible k-points) on 4 vCPUs (AMD EPYC).", "Together these used 31 vCPU-hours."]}}